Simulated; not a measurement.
{"material": "amorphous Si₇₄Y₁₅Ca₁₁ oxynitride with 48% N", "nominal_atomic_percent": {"Ca": 4.46, "N": 28.52, "O": 30.89, "Si": 30.04, "Y": 6.09}, "how_its_cells_were_made": "The learned potential PET-MAD-S 1.6 cooled 6 melts of about 99 atoms (starting temperature 3500 to 4000 K) at 77 to 88 K/ps, with its pressure corrected to DFT's, to 45% of their starting temperature, and then to 300 K in a few ps. VASP, in r²SCAN+rVV10 without spin, then relaxed each glass's atoms and volume at 0 K. Springs kept the hot anions from pairing. So fast a quench leaves more disorder than a real glass has, and the composition may really crystallise or unmix.", "cell": "Number 6 of 6. One cell's values scatter about the glass's.", "atoms_in_the_cell": {"Ca": 5, "N": 30, "O": 31, "Si": 31, "Y": 6}, "structure": {"method": "A learned potential's quench, last relaxed in r²SCAN+rVV10 by our DFT code.", "cubic_cell_side_angstrom": 10.968, "positions_angstrom": {"Ca": [[7.99, 1.6, 2.22], [0.0, 6.89, 5.31], [10.05, 9.15, 0.58], [2.54, 1.05, 5.83], [5.75, 10.5, 4.53]], "N": [[5.21, 10.14, 8.63], [4.29, 7.7, 7.31], [8.66, 3.35, 7.56], [4.19, 2.13, 10.26], [10.94, 5.51, 3.2], [2.79, 6.62, 9.41], [8.0, 5.63, 8.95], [4.48, 8.91, 3.15], [1.4, 5.8, 0.63], [9.22, 4.15, 4.99], [6.31, 8.98, 6.21], [0.93, 10.51, 10.32], [9.0, 8.92, 6.14], [6.05, 3.32, 1.36], [1.57, 3.67, 9.45], [6.92, 6.09, 0.67], [7.41, 6.32, 5.72], [2.68, 8.36, 0.8], [0.01, 2.73, 6.84], [10.65, 1.63, 9.04], [10.3, 5.6, 7.01], [7.92, 4.78, 3.04], [9.35, 0.58, 0.22], [1.82, 8.79, 3.58], [0.93, 1.59, 0.92], [4.08, 4.27, 8.26], [2.52, 1.77, 8.03], [4.1, 3.59, 4.04], [8.4, 10.75, 3.99], [6.54, 3.25, 9.55]], "O": [[5.74, 1.65, 3.61], [10.61, 3.82, 0.4], [1.78, 7.4, 6.68], [0.27, 10.52, 2.32], [7.44, 8.21, 3.92], [2.76, 5.87, 3.08], [10.04, 2.91, 2.68], [8.87, 9.91, 9.05], [5.08, 1.83, 6.12], [2.93, 10.75, 1.67], [1.68, 3.71, 2.16], [7.97, 9.19, 1.66], [2.12, 1.31, 3.44], [5.1, 9.28, 0.22], [0.06, 9.52, 7.8], [10.96, 10.36, 4.97], [9.24, 0.67, 6.53], [10.0, 8.58, 3.27], [2.45, 9.11, 8.66], [8.05, 1.23, 8.61], [4.32, 4.71, 10.9], [7.04, 8.16, 9.89], [3.95, 10.11, 6.12], [5.51, 6.26, 9.23], [10.54, 5.6, 9.67], [6.89, 10.88, 10.45], [9.4, 7.65, 8.52], [6.45, 3.91, 5.31], [5.4, 5.69, 2.72], [0.61, 7.97, 10.06], [4.34, 6.1, 5.08]], "Si": [[10.92, 0.9, 10.57], [6.64, 4.89, 1.84], [4.07, 5.47, 9.47], [9.5, 1.81, 7.73], [5.37, 2.75, 4.8], [8.36, 0.26, 9.88], [0.36, 9.52, 3.61], [6.93, 6.51, 10.03], [9.47, 9.05, 7.8], [0.31, 2.98, 1.6], [8.46, 9.26, 3.18], [0.65, 4.72, 10.43], [0.96, 2.49, 8.26], [1.95, 7.22, 10.83], [3.01, 9.03, 2.3], [0.9, 9.34, 9.16], [7.76, 3.99, 8.8], [1.54, 0.57, 2.14], [6.1, 9.52, 9.95], [4.14, 5.25, 3.73], [9.66, 4.43, 3.36], [5.36, 3.36, 10.76], [2.76, 7.58, 7.96], [4.98, 9.26, 7.17], [7.69, 4.92, 4.79], [9.35, 10.52, 5.39], [3.16, 3.01, 9.04], [9.64, 6.07, 8.43], [9.94, 4.05, 6.54], [7.51, 8.01, 5.61], [1.4, 5.37, 2.31]], "Y": [[6.0, 7.96, 1.84], [3.31, 10.46, 10.37], [5.67, 1.49, 8.28], [3.94, 2.34, 2.25], [5.47, 5.77, 6.9], [3.42, 8.11, 5.08]]}}, "density": {"method": "The volume that VASP's r²SCAN+rVV10 gave after the learned potential's quench.", "known_error": "It was 4% from the measured density (root mean square) in 45 oxide glasses and dense films.", "g_per_cm3": 3.17}, "thermal_conductivity": {"method": "Calculated by the harmonic theory of Allen and Feldman, in r²SCAN+rVV10 without spin, by our plane-wave PAW DFT code. That relaxed the cell's atoms again at its volume, to 0.003 eV/Å, and found its force constants by perturbation theory, at 500 eV and Γ. They were interpolated to 4×4×4 wavevectors, with the long-ranged forces of the Born charges. A mode's diffusivity sums its couplings to the others by the heat flux, and we gave that sum's delta function a Gaussian's standard deviation of 1.4 meV, which is four spacings of the lower half of the modes. The modes have Bose–Einstein statistics, and the structure is frozen at every temperature. Anharmonicity, the long free paths of sound waves, any electrons' heat and a film's interfaces are left out.", "known_error": "It usually reads low, and it failed its check on films. For about 55 bulk oxide glasses at room temperature, it gave a median 0.8 of the measured value, and 0.65 to 1.1 for eight in ten. About a quarter of those were measured as diffusivities, which we multiplied by our own heat capacities. For 19 oxide and nitride films the median was 0.8 too, but that range was 0.5 to 1.6, and it predicted the changes between one laboratory's films no better than assuming none. In–Zn and In–Ga–Zn oxides read 0.45 to 0.75, and no oxide of Hf or Zr could be checked. Other temperatures are nearly unchecked, and the cold values can be much lower still, as Si₃N₄'s was at 100 K.", "at_300_k_w_per_m_k": 0.916, "along_x_y_and_z_at_300_k_w_per_m_k": [0.957, 0.864, 0.926], "by_temperature_w_per_m_k": {"100 K": 0.415, "150 K": 0.603, "200 K": 0.74, "250 K": 0.84, "300 K": 0.916, "400 K": 1.02, "500 K": 1.08, "600 K": 1.12}}, "dielectric_response": {"method": "Perturbation theory in r²SCAN+rVV10 by our DFT code, on a shifted 2×2×2 mesh, with the ions' part from the harmonic modes at Γ. One soft mode can dominate that part in a cell.", "known_error": "These weren't themselves checked against measurements. In 356 oxide cells both constants were a median 2% above those of a method in VASP, whose static constant erred by about 25% against measured oxides. That one was 1.6 to 1.8 times too high for five of nine films with much La or Zr, and only 0.4 to 0.6 of the four highest measured constants, those of Nb₂O₅, SrTa₂O₆, LaLuO₃ and a bismuth borate.", "electronic_dielectric_constant": 3.45, "static_dielectric_constant": 11.2, "mean_born_charges_e": {"Ca": 2.48, "N": -2.34, "O": -1.98, "Si": 3.14, "Y": 3.63}}, "run_times": ["r²SCAN+rVV10 relaxation, perturbation theory with a field and Allen–Feldman sums in our DFT code (103 atoms): 440 s on 16 vCPUs (AMD EPYC)."]}